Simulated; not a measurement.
{"material": "amorphous Zr₀.₇P₀.₃O₁.₈₄N₀.₂ on 4H-SiC", "family": "amorphous insulators on GaN and silicon carbide", "design": {"channel": "4H-SiC", "host": "Zr", "guest": "P", "share": 0.3, "nitrogen": 0.1}, "what": "one cell of amorphous Zr₀.₇P₀.₃O₁.₈₄N₀.₂", "formula": "Zr23N6O62P10", "method": "Quenched from the melt with the learned potential PET-MAD, which also gave the vibrations, and relaxed with its cell in r²SCAN (our DFT code). The gap with vibrations is from one snapshot, so its difference from the gap at rest is noisy. A gap is at Γ. It passes over one filled level for every 20 anions, and up to as many empty ones that are spread over fewer than ten atoms. The optical permittivity is from r²SCAN in VASP.", "check_against_measurements": {"summary": "Barriers for holes were compared with 18 photoemission values from three groups, mostly of simple oxides on GaN. A change of insulator within one group's values was 0.63 eV off, against 1.03 eV for predicting no change, but among the metal oxides alone it was hardly better than predicting no change. Barriers for electrons failed the same check (1.6 eV off, no better than no change), and oxynitrides, the interface's own dipole and the other properties are unchecked.", "properties": {"barrier for holes": {"bar": "missed, with an error in a change of 0.63 eV, where 0.5 was allowed and predicting no change gives 1.03", "least_change_taken_as_resolved": "0.65 eV"}}, "failed": {"barrier for electrons": "an error in a change of 1.63 eV, against a bar of 0.50 and 1.60 for predicting no change"}}, "known_limit": "Against 12 measured cases on GaN and SiC, ten of this method's conduction edges were within about 0.8 eV, as often high as low. MgO's was about 3 eV too low, and that of an oxide of Al and Ti 1.5 eV too high. So a change in the barrier for electrons between insulators was no better than predicting none.", "caveats": ["By our own rule, a cell is partly crystallised if its cations' strongest Bragg peak is over half a perfect crystal's. Glassy ones have 0.15 to 0.4 of it, and some lie between.", "The hybrid's gaps of these glasses can miss those of real films by about 2 eV either way. Silica's is 9.9 eV against a measured 8.9 (Afanas'ev and Stesmans, 2000), and MgO's barriers on GaN are 2.3 eV for holes and 0.1 for electrons, against a measured 1.2 and 2.8 (Supardan and colleagues, 2019)."], "quench_ps": 14.1, "partly_crystallised": false, "density_g_cm3": 4.093, "optical_permittivity_zz": 3.721, "gap_ev": {"r2scan": 3.859, "hse06": 4.757, "dielectric_dependent_pbe0": 5.679, "dielectric_dependent_pbe0_with_vibrations": 5.591}, "cations": {"P": {"anions_around": 4.0, "median_bond_angstrom": 1.54}, "Zr": {"anions_around": 6.217, "median_bond_angstrom": 2.119}}, "largest_force_left_ev_angstrom": 0.02, "structure_from_learned_potential": {"lattice_angstrom": [[11.256, 0.0, 0.0], [0.0, 11.256, 0.0], [0.0, 0.0, 11.256]], "sites_fractional": [["P", 0.2707, 0.0908, 0.5715], ["P", 0.2269, 0.4045, 0.1407], ["O", 0.4865, 0.1305, 0.3839], ["O", 0.4801, 0.7238, 0.836], ["Zr", 0.7017, 0.5677, 0.7482], ["O", 0.7174, 0.0891, 0.3021], ["O", 0.7741, 0.8804, 0.3367], ["Zr", 0.7688, 0.5866, 0.0612], ["O", 0.9211, 0.3377, 0.7807], ["O", 0.541, 0.2967, 0.2376], ["P", 0.4537, 0.7496, 0.3238], ["N", 0.8045, 0.508, 0.8944], ["O", 0.6663, 0.6846, 0.9368], ["Zr", 0.8053, 0.2724, 0.6381], ["Zr", 0.5543, 0.1155, 0.7112], ["Zr", 0.0147, 0.9944, 0.7463], ["O", 0.6642, 0.4833, 0.1428], ["O", 0.1503, 0.2728, 0.82], ["O", 0.2459, 0.0816, 0.2733], ["O", 0.7307, 0.1713, 0.7697], ["P", 0.7848, 0.7422, 0.3215], ["O", 0.4863, 0.3709, 0.0053], ["O", 0.5457, 0.85, 0.0143], ["O", 0.0264, 0.4993, 0.8866], ["O", 0.901, 0.4843, 0.3839], ["O", 0.5774, 0.0491, 0.8868], ["O", 0.5794, 0.4553, 0.8192], ["N", 0.6196, 0.92, 0.6683], ["P", 0.9795, 0.4914, 0.4929], ["O", 0.1483, 0.7466, 0.4604], ["Zr", 0.655, 0.9578, 0.1976], ["Zr", 0.0538, 0.2173, 0.9596], ["N", 0.0686, 0.828, 0.6935], ["Zr", 0.2369, 0.5972, 0.5569], ["Zr", 0.2792, 0.7098, 0.1059], ["O", 0.4829, 0.253, 0.8134], ["O", 0.129, 0.6927, 0.1912], ["O", 0.7768, 0.7387, 0.6873], ["N", 0.3301, 0.7948, 0.2697], ["Zr", 0.5541, 0.5651, 0.4633], ["Zr", 0.985, 0.7849, 0.5456], ["O", 0.1295, 0.9659, 0.8751], ["O", 0.087, 0.1423, 0.1215], ["O", 0.938, 0.1012, 0.8961], ["Zr", 0.4238, 0.9809, 0.9649], ["O", 0.5101, 0.05, 0.1306], ["O", 0.1893, 0.3635, 0.0162], ["O", 0.3173, 0.3218, 0.1986], ["O", 0.9684, 0.1562, 0.6486], ["O", 0.2145, 0.658, 0.9127], ["Zr", 0.2245, 0.8221, 0.8204], ["O", 0.0156, 0.9444, 0.4113], ["Zr", 0.1058, 0.2711, 0.6501], ["Zr", 0.0213, 0.5738, 0.2604], ["O", 0.3072, 0.8473, 0.997], ["O", 0.8201, 0.924, 0.7947], ["Zr", 0.4969, 0.4615, 0.17], ["O", 0.3798, 0.5263, 0.5097], ["O", 0.3803, 0.9269, 0.7927], ["Zr", 0.1996, 0.4887, 0.8545], ["O", 0.1759, 0.4715, 0.6762], ["O", 0.9178, 0.7165, 0.3459], ["O", 0.2303, 0.2136, 0.5224], ["O", 0.9764, 0.3718, 0.5586], ["O", 0.6156, 0.4108, 0.4227], ["O", 0.6234, 0.2174, 0.5813], ["O", 0.3005, 0.7276, 0.6706], ["P", 0.7538, 0.8738, 0.6762], ["Zr", 0.4182, 0.1648, 0.2324], ["Zr", 0.8562, 0.0251, 0.4252], ["O", 0.7532, 0.7285, 0.1888], ["O", 0.5678, 0.6412, 0.6354], ["O", 0.9258, 0.5566, 0.1229], ["O", 0.766, 0.9873, 0.0672], ["O", 0.1079, 0.5109, 0.4412], ["N", 0.4826, 0.6115, 0.2947], ["O", 0.7513, 0.445, 0.6406], ["O", 0.4571, 0.7617, 0.465], ["O", 0.9274, 0.3363, 0.997], ["O", 0.815, 0.1974, 0.4686], ["Zr", 0.188, 0.8865, 0.3517], ["P", 0.9136, 0.4236, 0.8876], ["P", 0.1875, 0.0553, 0.1509], ["Zr", 0.7605, 0.0508, 0.9063], ["O", 0.1781, 0.0757, 0.6726], ["O", 0.3968, 0.0984, 0.62], ["O", 0.1198, 0.4235, 0.2178], ["O", 0.3656, 0.4378, 0.8347], ["N", 0.8454, 0.9235, 0.5759], ["O", 0.5488, 0.8365, 0.2781], ["Zr", 0.6332, 0.2345, 0.3978], ["P", 0.5372, 0.7247, 0.958], ["O", 0.2888, 0.0815, 0.0594], ["P", 0.4819, 0.3772, 0.8694], ["O", 0.7073, 0.6757, 0.4083], ["Zr", 0.475, 0.7916, 0.6593], ["O", 0.3014, 0.5196, 0.1227], ["O", 0.9594, 0.5988, 0.5749], ["O", 0.4691, 0.6446, 0.0449], ["O", 0.2641, 0.9842, 0.4871], ["O", 0.1409, 0.9295, 0.1669]]}, "structure_after_r2scan": {"lattice_angstrom": [[11.533, 0.06, 0.035], [0.06, 10.751, -0.185], [0.035, -0.185, 11.403]], "sites_fractional": [["P", 0.2747, 0.0844, 0.5684], ["P", 0.2263, 0.4083, 0.1356], ["O", 0.4906, 0.1184, 0.3825], ["O", 0.4949, 0.7233, 0.8372], ["Zr", 0.6902, 0.5678, 0.7633], ["O", 0.7234, 0.1004, 0.2968], ["O", 0.7684, 0.8854, 0.3365], ["Zr", 0.7672, 0.5722, 0.0645], ["O", 0.9301, 0.3441, 0.7647], ["O", 0.5277, 0.3059, 0.2562], ["P", 0.4558, 0.7558, 0.3252], ["N", 0.8058, 0.4989, 0.8948], ["O", 0.6605, 0.6743, 0.9538], ["Zr", 0.8042, 0.2746, 0.6425], ["Zr", 0.553, 0.1146, 0.7076], ["Zr", 0.0027, 0.9981, 0.7487], ["O", 0.6572, 0.4668, 0.1341], ["O", 0.1492, 0.2766, 0.816], ["O", 0.2411, 0.0802, 0.2747], ["O", 0.724, 0.1819, 0.772], ["P", 0.7797, 0.7402, 0.3254], ["O", 0.4751, 0.3625, 0.0055], ["O", 0.5438, 0.8558, 0.0206], ["O", 0.0249, 0.5125, 0.8822], ["O", 0.916, 0.4728, 0.3756], ["O", 0.5814, 0.0497, 0.8837], ["O", 0.5739, 0.442, 0.8243], ["N", 0.6214, 0.9199, 0.6642], ["P", 0.9898, 0.4802, 0.4851], ["O", 0.1526, 0.74, 0.4647], ["Zr", 0.6529, 0.9646, 0.1968], ["Zr", 0.074, 0.1936, 0.9534], ["N", 0.0693, 0.8277, 0.6996], ["Zr", 0.2429, 0.5899, 0.5556], ["Zr", 0.2674, 0.7294, 0.1043], ["O", 0.4591, 0.2439, 0.8136], ["O", 0.1287, 0.7078, 0.2173], ["O", 0.7688, 0.7317, 0.6989], ["N", 0.3356, 0.7964, 0.2666], ["Zr", 0.5561, 0.5663, 0.4647], ["Zr", 0.9928, 0.7813, 0.547], ["O", 0.1297, 0.0019, 0.8754], ["O", 0.0886, 0.1366, 0.1234], ["O", 0.9313, 0.1028, 0.8964], ["Zr", 0.4319, 0.9947, 0.9653], ["O", 0.5117, 0.0635, 0.13], ["O", 0.1946, 0.3603, 0.0116], ["O", 0.3182, 0.3298, 0.1954], ["O", 0.9694, 0.1454, 0.6435], ["O", 0.2065, 0.6714, 0.9121], ["Zr", 0.2258, 0.8353, 0.8182], ["O", 0.0173, 0.9416, 0.4119], ["Zr", 0.1075, 0.268, 0.6477], ["Zr", 0.0184, 0.5741, 0.257], ["O", 0.3135, 0.8592, 0.9884], ["O", 0.8156, 0.9325, 0.7891], ["Zr", 0.4912, 0.4642, 0.168], ["O", 0.3845, 0.5187, 0.5059], ["O", 0.3852, 0.9323, 0.7925], ["Zr", 0.1946, 0.4897, 0.8527], ["O", 0.1778, 0.4674, 0.675], ["O", 0.9099, 0.7151, 0.3473], ["O", 0.2393, 0.2154, 0.5251], ["O", 0.9793, 0.3585, 0.549], ["O", 0.6369, 0.4134, 0.4318], ["O", 0.6194, 0.2158, 0.583], ["O", 0.3022, 0.7276, 0.675], ["P", 0.7523, 0.8706, 0.6749], ["Zr", 0.4131, 0.1658, 0.2434], ["Zr", 0.8591, 0.0221, 0.428], ["O", 0.7463, 0.7196, 0.1959], ["O", 0.564, 0.6405, 0.6356], ["O", 0.9267, 0.5601, 0.1212], ["O", 0.7574, 0.9874, 0.0632], ["O", 0.1167, 0.4973, 0.4417], ["N", 0.489, 0.6111, 0.2961], ["O", 0.7493, 0.4501, 0.6483], ["O", 0.4547, 0.7687, 0.4652], ["O", 0.9474, 0.329, 0.9798], ["O", 0.8098, 0.195, 0.4766], ["Zr", 0.1839, 0.8736, 0.3458], ["P", 0.9225, 0.4224, 0.8807], ["P", 0.1936, 0.0553, 0.15], ["Zr", 0.7577, 0.0631, 0.9093], ["O", 0.1818, 0.0721, 0.6667], ["O", 0.3992, 0.0828, 0.6133], ["O", 0.1185, 0.4209, 0.2098], ["O", 0.3633, 0.4512, 0.8424], ["N", 0.8443, 0.911, 0.5732], ["O", 0.5474, 0.8466, 0.2827], ["Zr", 0.6315, 0.2313, 0.4028], ["P", 0.5343, 0.7239, 0.9639], ["O", 0.2924, 0.0932, 0.0648], ["P", 0.4702, 0.3738, 0.8726], ["O", 0.7053, 0.6781, 0.4143], ["Zr", 0.4732, 0.7969, 0.6611], ["O", 0.2903, 0.533, 0.1217], ["O", 0.9627, 0.5944, 0.5665], ["O", 0.458, 0.6472, 0.044], ["O", 0.2625, 0.9764, 0.4793], ["O", 0.1593, 0.918, 0.1512]]}, "run_times": ["r²SCAN and HSE06 on the channel's crystal in our DFT code (8 atoms): 8 s on 16 vCPUs (Intel Xeon).", "melt, quench and vibrations of the glass with PET-MAD, 6 runs (101 atoms): 895 to 1,616 s each on 4 vCPUs (AMD EPYC, Intel Xeon).", "r²SCAN relaxation of the glass in our DFT code, 6 runs (101 atoms): 253 to 1,035 s each on 16 vCPUs (Intel Xeon).", "levels of the glass in our DFT code, once with HSE06 and twice with dielectric-dependent PBE0, 6 runs (101 atoms): 325 to 473 s each on 16 vCPUs (Intel Xeon).", "melt and quench of the insulator on the channel with PET-MAD, 10 runs (280 atoms): 1,413 to 1,715 s each on 16 vCPUs (AMD EPYC).", "r²SCAN relaxation of the stack in our DFT code, 10 runs (376 atoms): 266 to 658 s each on 16 vCPUs (Intel Xeon)."]}